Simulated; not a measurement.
{"material": "amorphous Ge₃₁Si₁₃In₁₂Se₄₄", "family": "selector and phase-change alloys", "design": {"base": "Se", "second": "Ge", "second_percent": 31, "third": "In", "third_percent": 12, "fourth": "Si", "fourth_percent": 13}, "nominal_atomic_percent": {"Ge": 31.0, "In": 12.0, "Se": 44.0, "Si": 13.0}, "method": "One cell of this glass, which learned potentials quenched from the melt and DFT then relaxed. One cell's values scatter about the glass's. The melts were cooled under a load, which was chosen to bring six trial glasses near their measured densities. So fast a quench leaves more disorder than a real glass has, and the composition may really crystallise or unmix. VASP then calculated the cells in r²SCAN+rVV10 at one k-point, without spin. A cell counts as relaxed if no force is over 0.15 eV/Å. A learned potential proposes how the ions follow a strain or a field, and directions in which it slides are pinned. That can leave one cell's modulus a fifth too high. The moduli are Voigt's averages, an upper bound. Neighbours are counted within 0.4 Å of the sum of their covalent radii but not across four-membered rings, and their means are over the atoms. The mean bond length averages each kind of bond's median. The formation energy is from the elements' crystals and molecules, whose runs had their own cutoff and k-meshes, with no correction. The electrons' responses are plain r²SCAN's. The spectrum is of independent electrons on a finer mesh, with the empty bands raised by HSE06's shift. Tauc's line is fitted where α is 100,000 to 400,000 per cm. The index is at 1550 nm, from that spectrum alone. The index leaves out the defects' absorption, below the Tauc gap or under 0.25 eV in r²SCAN. From that cut up to the foot of the range of Tauc's fit, or to 0.2 eV above the cut if that is higher, ε₂ is capped by a curve of Tauc's form, (1 − cut/E)², which is scaled to meet the spectrum there, so that ε₂ falls to zero with no step. That shape is a choice. The cut, and the share of ε₂ that the cap keeps, are the whole glass's. A nearly gapless cell's index can be a fifth from the others'.", "check_against_measurements": {"summary": "Against measurements on chalcogenide films and glasses, this method's mean error, and its root-mean-square error in a change, were: density 3% low and 4% (32 cases, and 1 with no value); Young's modulus 14% low and 20% (32 cases); index 7% high and 11% (18 cases); dielectric constant κ 4% high and 24% (8 cases, and 2 with no value); Tauc gap 22% low and 29% (27 cases). Over amorphous materials of all sorts, they were 1% high and 2% for 50 bond lengths, and 1% high and 13% for 53 coordination numbers. Between like materials the Tauc gap did no better than predicting no change. There were too few cases to judge dielectric constant κ. No formation energy or thermal conductivity was compared. The check didn't have the cap on the spectrum, so the errors with that are untested.", "properties": {"density": {"bar": "met", "least_change_taken_as_resolved": "10%"}, "Young's modulus": {"bar": "missed, with an error in a change of 20%, against a bar of 13% and 44% for predicting no change", "least_change_taken_as_resolved": "22%"}, "refractive index": {"bar": "missed, with an error in a change of 11%, against a bar of 3.5% and 22% for predicting no change", "least_change_taken_as_resolved": "13%"}, "mean bond length": {"bar": "missed, with an error in a change of 2.7% among films, against a bar of 2% and 22% for predicting no change", "least_change_taken_as_resolved": "4%"}, "mean coordination number": {"bar": "missed, with an error in a change of 13% (15% among films), against a bar of 10% and 69% for predicting no change", "least_change_taken_as_resolved": "17%"}}, "failed": {"Tauc gap, between like materials": "an error in a change of 29%, against a bar of 9% and 24% for predicting no change"}}, "atoms_in_the_cell": {"Ge": 31, "In": 12, "Se": 44, "Si": 13}, "density_g_per_cm3": 4.766, "youngs_modulus_gpa": null, "mean_coordination": 3.1, "mean_bond_length_angstrom": 2.5, "formation_energy_ev_per_atom": -0.203, "static_dielectric_constant": null, "refractive_index": 3.555, "tauc_gap_ev": 0.738, "bulk_modulus_gpa": null, "shear_modulus_gpa": null, "electronic_dielectric_constant": null, "hse06_gap_between_levels_at_gamma_ev": 0.832, "failures": [], "structure_from_the_learned_potential": {"cubic_cell_side_angstrom": 13.853, "positions_angstrom": {"Ge": [[11.858, 5.255, 13.761], [3.899, 13.402, 1.974], [3.751, 6.523, 5.199], [1.447, 8.435, 8.623], [5.003, 11.769, 0.328], [3.94, 11.645, 11.93], [0.833, 8.438, 13.681], [5.703, 10.488, 8.85], [12.876, 0.624, 7.238], [4.85, 9.233, 1.113], [1.617, 10.488, 12.43], [1.68, 3.155, 5.029], [4.199, 12.478, 9.458], [13.592, 6.523, 3.56], [6.667, 3.453, 1.544], [5.976, 6.092, 8.556], [1.97, 5.446, 3.842], [4.003, 0.736, 7.966], [11.157, 3.293, 12.278], [3.072, 7.607, 0.278], [12.921, 2.553, 5.563], [0.847, 10.366, 10.085], [13.782, 8.567, 2.129], [2.579, 2.618, 8.582], [9.329, 0.076, 5.561], [5.859, 6.799, 4.014], [3.379, 5.631, 1.745], [12.439, 4.806, 2.208], [4.576, 1.94, 0.931], [13.461, 6.672, 12.521], [4.009, 3.077, 10.57]], "In": [[6.214, 3.687, 5.715], [8.172, 10.502, 11.886], [0.977, 1.243, 12.351], [10.264, 4.2, 3.606], [7.326, 0.849, 12.531], [7.115, 5.148, 12.314], [0.819, 0.672, 9.326], [0.392, 12.795, 2.741], [11.943, 6.817, 5.896], [10.333, 8.8, 8.286], [11.906, 5.498, 8.78], [11.47, 9.91, 1.943]], "Se": [[7.914, 1.087, 10.029], [8.827, 11.36, 9.489], [10.685, 10.264, 13.042], [7.707, 10.051, 3.103], [2.685, 3.754, 0.267], [5.966, 13.431, 3.302], [9.985, 6.78, 0.029], [11.74, 1.527, 3.671], [7.4, 12.303, 13.742], [8.253, 8.022, 10.794], [4.711, 1.35, 12.308], [10.94, 13.766, 11.616], [11.091, 12.408, 2.531], [10.703, 10.091, 5.305], [7.724, 12.173, 6.269], [7.899, 2.962, 3.612], [1.221, 6.031, 8.917], [1.94, 11.97, 8.652], [12.459, 11.111, 9.686], [13.224, 3.505, 10.626], [1.026, 8.969, 6.316], [4.379, 2.804, 3.952], [1.408, 1.976, 2.864], [6.609, 7.589, 0.537], [12.034, 7.71, 10.873], [13.247, 12.52, 5.816], [3.155, 13.606, 5.876], [5.454, 9.836, 11.27], [4.225, 5.027, 7.051], [9.656, 4.848, 10.663], [3.961, 6.758, 11.996], [1.339, 10.086, 3.166], [6.221, 1.238, 6.805], [7.982, 5.211, 7.023], [12.679, 1.541, 0.215], [13.85, 12.181, 13.1], [9.637, 6.867, 3.992], [6.137, 3.911, 9.794], [8.463, 2.777, 0.029], [7.64, 8.664, 6.675], [11.052, 3.966, 6.161], [4.469, 10.344, 5.041], [10.482, 0.625, 7.861], [3.895, 8.627, 8.37]], "Si": [[2.952, 4.72, 11.988], [5.838, 5.809, 1.833], [8.414, 10.312, 5.257], [11.15, 12.354, 4.844], [13.176, 2.538, 2.178], [7.851, 6.797, 5.334], [9.585, 13.474, 9.782], [0.843, 5.232, 11.091], [4.924, 0.773, 4.902], [3.302, 8.689, 6.11], [10.005, 6.877, 11.617], [11.95, 11.717, 11.85], [5.607, 9.107, 3.427]]}}, "structure_relaxed_by_dft": {"cubic_cell_side_angstrom": 13.755, "positions_angstrom": {"Ge": [[11.902, 5.171, 13.624], [3.898, 13.429, 1.95], [3.724, 6.536, 5.116], [0.995, 8.002, 8.258], [4.874, 11.779, 0.245], [3.786, 11.545, 11.746], [0.838, 8.402, 13.473], [5.453, 10.325, 8.658], [12.851, 0.786, 7.328], [4.788, 9.287, 1.098], [1.486, 10.352, 12.009], [1.702, 3.072, 4.967], [4.081, 12.436, 9.299], [13.656, 6.742, 3.513], [6.729, 3.567, 1.449], [5.852, 6.143, 8.514], [1.97, 5.416, 3.778], [4.003, 0.907, 7.905], [11.089, 3.167, 12.365], [3.057, 7.637, 0.287], [12.827, 2.708, 5.603], [0.775, 10.135, 9.626], [13.617, 8.841, 2.005], [2.326, 2.286, 9.173], [9.231, 0.178, 5.441], [5.883, 6.836, 3.985], [3.43, 5.705, 1.766], [12.517, 4.89, 2.208], [4.684, 2.04, 1.025], [13.487, 6.534, 12.251], [4.14, 3.051, 10.688]], "In": [[6.253, 3.831, 5.547], [8.082, 10.356, 11.69], [1.082, 0.995, 12.818], [10.29, 4.382, 3.592], [7.434, 0.812, 12.438], [7.026, 5.249, 12.208], [0.386, 0.168, 9.816], [0.298, 12.674, 3.122], [12.093, 6.926, 5.934], [10.326, 8.753, 8.265], [12.164, 5.208, 8.812], [10.828, 9.504, 2.061]], "Se": [[7.726, 0.992, 9.882], [8.692, 11.235, 9.272], [10.504, 10.181, 12.883], [7.662, 10.112, 3.097], [2.752, 3.718, 0.473], [5.981, 13.363, 3.272], [9.953, 6.609, 13.701], [11.488, 1.674, 3.821], [7.294, 12.142, 13.612], [8.173, 7.818, 10.639], [4.804, 1.332, 12.313], [10.732, 13.661, 11.476], [11.45, 12.231, 2.483], [10.627, 10.131, 5.374], [7.602, 12.227, 6.193], [7.912, 3.116, 3.556], [1.736, 4.763, 8.869], [1.891, 11.94, 8.391], [12.308, 11.104, 9.466], [13.206, 2.998, 10.953], [0.977, 9.159, 6.022], [4.317, 2.854, 3.824], [1.224, 1.644, 2.877], [6.638, 7.713, 0.5], [11.992, 7.65, 10.705], [13.138, 12.543, 5.835], [3.148, 13.655, 5.838], [5.318, 9.738, 11.117], [4.24, 4.98, 6.901], [9.729, 4.686, 10.441], [3.958, 6.671, 11.953], [1.604, 10.379, 2.599], [6.209, 1.414, 6.703], [7.945, 5.291, 7.081], [12.302, 1.431, 0.353], [13.628, 11.906, 12.993], [9.629, 6.994, 4.04], [6.136, 3.891, 9.68], [8.569, 2.707, 0.097], [7.54, 8.718, 6.696], [10.971, 4.174, 6.216], [4.433, 10.335, 5.05], [10.386, 0.692, 7.734], [3.607, 8.478, 8.316]], "Si": [[2.995, 4.614, 12.08], [5.872, 5.898, 1.773], [8.338, 10.341, 5.272], [11.066, 12.352, 4.766], [12.945, 2.49, 2.231], [7.842, 6.86, 5.382], [9.451, 13.345, 9.598], [0.9, 4.784, 11.026], [4.935, 0.863, 4.821], [3.188, 8.68, 6.055], [9.985, 6.696, 11.422], [11.763, 11.591, 11.671], [5.575, 9.163, 3.419]]}}, "notes_on_the_results": {"why_null": "Values of youngs_modulus_gpa, bulk_modulus_gpa, shear_modulus_gpa, electronic_dielectric_constant and static_dielectric_constant that aren't known to be sound are left out."}, "run_times": ["melt and quench on a learned NEP in LAMMPS, and an anneal on PET-MAD-S 1.6, 6 runs (100 atoms): 1,236 to 1,389 s each on 4 vCPUs (AMD EPYC).", "r²SCAN+rVV10 relaxation in VASP, 6 runs (100 atoms): 505 to 2,259 s each on 16 vCPUs (AMD EPYC, Intel Xeon).", "r²SCAN response to a field in VASP, 3 runs (100 atoms): 1,154 to 2,498 s each on 16 vCPUs (AMD EPYC, Intel Xeon).", "r²SCAN+rVV10 force constants in VASP, 3 runs (100 atoms): 667 to 697 s each on 16 vCPUs (AMD EPYC, Intel Xeon).", "r²SCAN+rVV10 elastic constants in VASP, 6 runs (100 atoms): 656 to 1,289 s each on 16 vCPUs (AMD EPYC, Intel Xeon).", "HSE06 levels in VASP, 4 runs (100 atoms): 126 to 253 s each on 16 vCPUs (AMD EPYC, Intel Xeon).", "r²SCAN optical spectrum in VASP, 4 runs (100 atoms): 347 to 487 s each on 16 vCPUs (AMD EPYC).", "r²SCAN response to a field in VASP, with no result: 5,578 s on 16 vCPUs (AMD EPYC)."]}